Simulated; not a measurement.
{"formula": "NbVRu2Sb2", "space_group": "Pm", "property": "magnetic ground state among collinear orders", "method": {"name": "r²SCAN", "program": "dft", "known_error": "On insulators without a U in our tests, it told rightly whether a magnet has a net moment or is an antiferromagnet in 124 of 135, missed measured ordered moments by 0.4 μB on average, and gave an order to 9 of 22 that really have none. Its competing phases and elements may have used any of our builds. Put on one zero, their energies agreed within 0.13 meV per atom in nine of ten, but about one magnetic run in fifty ended in another state."}, "notes": ["The values leave out spin–orbit coupling."], "caution": "Some of these results are doubtful; see the notes after them.", "structure": {"cell": {"a": 8.605, "b": 4.309, "c": 12.909, "beta": 109.46}, "sites": [["Nb", "1a", 0, 0, 0], ["Nb", "1a", 0.2472, 0, 0.4987], ["Nb", "1a", 0.498, 0, -0.0001], ["Nb", "1b", 0.624, 0.5, 0.7487], ["V", "1a", 0.7482, 0, 0.4963], ["V", "1b", 0.1211, 0.5, 0.7461], ["V", "1b", 0.3749, 0.5, 0.25], ["V", "1b", 0.8728, 0.5, 0.25], ["Ru", "1a", 0.1832, 0, 0.8709], ["Ru", "1a", 0.4394, 0, 0.3735], ["Ru", "1a", 0.6874, 0, 0.8746], ["Ru", "1a", 0.931, 0, 0.372], ["Ru", "1b", 0.0648, 0.5, 0.1284], ["Ru", "1b", 0.3064, 0.5, 0.6243], ["Ru", "1b", 0.5612, 0.5, 0.1275], ["Ru", "1b", 0.8129, 0.5, 0.6205], ["Sb", "1a", 0.1252, 0, 0.2512], ["Sb", "1a", 0.3714, 0, 0.749], ["Sb", "1a", 0.6229, 0, 0.2496], ["Sb", "1a", 0.8736, 0, 0.7447], ["Sb", "1b", 0.2477, 0.5, 0.9984], ["Sb", "1b", 0.4999, 0.5, 0.4976], ["Sb", "1b", 0.751, 0.5, 0.003], ["Sb", "1b", 0.9944, 0.5, 0.4955]], "relaxed_in": "r²SCAN", "starting_structure": "a calculated one from the Open Quantum Materials Database"}, "values": {"magnetic_order": "none", "kind_of_order_is_decided_in_this_method": true, "net_moment_μB_per_formula_unit": 0.0}, "ground_state": {"method": "r²SCAN", "program": "dft", "energy_above_hull_meV_per_atom": 16}, "notes_on_the_results": {"notes": ["No moments survive from a start with parallel spins.", "In r²SCAN, a gap as narrow as this crystal's is often half the real one, or less."]}}